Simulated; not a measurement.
{"formula": "Y3ZnTe", "space_group": "C2/m", "property": "altermagnetism and spin splitting", "method": {"name": "r²SCAN+rVV10", "program": "dft", "known_error": "Its classing of a given order agreed with a second analysis for all 137 antiferromagnets in our tests, so it is as sure as the calculated order and structure."}, "notes": ["The values leave out spin–orbit coupling.", "The remaining notes are on the crystal's structure and ground state.", "r²SCAN+rVV10 can give a metal moments that are too large, or that the real one lacks, and can choose the wrong order."], "caution": "The crystal's structure or ground state is in some doubt; see the notes after the results.", "structure": {"cell": {"a": 22.128, "b": 3.968, "c": 6.215, "beta": 98.74}, "sites": [["Y", "4i", -0.0008, 0, 0.2553], ["Y", "4i", 0.1948, 0, 0.0968], ["Y", "4i", 0.3686, 0, 0.4307], ["Zn", "4i", 0.2329, 0, 0.6075], ["Te", "4i", 0.413, 0, 0.9509]], "relaxed_in": "r²SCAN+rVV10", "starting_structure": "a calculated one from the Alexandria database"}, "values": {"is_altermagnet": false, "largest_spin_moment_within_a_sphere_μB": 0.23}, "ground_state": {"method": "r²SCAN+rVV10", "program": "dft", "energy_above_hull_meV_per_atom": 51, "magnetic_order": "antiferromagnetic", "kind_of_order_is_decided_in_this_method": false}, "notes_on_the_results": {"notes": ["In the calculated order, spins are opposed in all of the Y1–Y1 pairs at 3.04 Å and in none at 3.18 Å. An element's sites are numbered as they come in the structure. The real crystal's pattern can be another.", "It isn't an altermagnet, since a translation takes one spin's atoms to the other's, which makes the two spins' bands the same at every k-point. None of the orders that were searched is one.", "The remaining notes are on the crystal's structure and ground state.", "The magnetic order is undecided, since the lowest states are too close to rank with confidence."]}}